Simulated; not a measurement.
{"formula": "RbCoMnSe3", "space_group": "P2_1/m", "property": "electric field gradients and quadrupole couplings", "method": {"name": "r²SCAN", "program": "dft", "known_error": "In our tests on 74 crystals, none a known magnet or with a U, 83 quadrupole couplings lay typically 10% from the measured ones, but small ones can be far off, and in four salts with nearly degenerate d orbitals Fe's Mössbauer splittings were mostly 1.6 to 3 times too large."}, "notes": ["The gradients are for atoms at rest. Vzz is the tensor's principal value of largest size. A coupling is the size of eQVzz/h, for the isotope's tabulated quadrupole moment Q (Stone, IAEA, INDC(NDS)-0833, 2021). A site's number counts its element's sites in the structure's order.", "The gradients are those of the magnetic state, whose order, uneven filling of the orbitals or slight distortion can give a site a gradient or an asymmetry that the structure's symmetry forbids. Where it makes a site's atoms differ, the largest is given. An NQR line leaves out the hyperfine field of that order, which would split it.", "The remaining notes are on the crystal's structure and ground state.", "r²SCAN can give a metal moments that are too large, or that the real one lacks, and can choose the wrong order."], "caution": "Some of these results are doubtful; see the notes after them.", "values": {"sites": {"Rb": {"Vzz_1e21_V_per_m2": -4.07, "asymmetry": 0.91, "isotope": "87Rb", "quadrupole_coupling_size_MHz": 13.1, "highest_NQR_line_MHz": 7.42}, "Co": {"Vzz_1e21_V_per_m2": 3.54, "asymmetry": 0.78, "Vzz_axis": "towards a neighbouring Se", "isotope": "59Co", "quadrupole_coupling_size_MHz": 36.0, "highest_NQR_line_MHz": 7.21}, "Mn": {"Vzz_1e21_V_per_m2": -0.74, "asymmetry": 0.84, "isotope": "55Mn", "quadrupole_coupling_size_MHz": 5.92, "highest_NQR_line_MHz": 1.61}, "Se1": {"Vzz_1e21_V_per_m2": -8.26, "asymmetry": 0.45}, "Se2": {"Vzz_1e21_V_per_m2": -4.64, "asymmetry": 0.54}, "Se3": {"Vzz_1e21_V_per_m2": -7.06, "asymmetry": 0.1}}}, "structure": {"cell": {"a": 9.012, "b": 3.768, "c": 11.104, "beta": 121.32}, "sites": [["Rb", "2e", 0.0286, 0.25, 0.2272], ["Co", "2e", 0.5185, 0.25, 0.6042], ["Mn", "2e", 0.4729, 0.25, 0.1192], ["Se", "2e", 0.3214, 0.25, 0.8424], ["Se", "2e", 0.6737, 0.25, 0.4842], ["Se", "2e", 0.7005, 0.25, 0.8565]], "relaxed_in": "r²SCAN", "starting_structure": "a calculated one from the Open Quantum Materials Database"}, "ground_state": {"method": "r²SCAN", "program": "dft", "energy_above_hull_meV_per_atom": 57, "magnetic_order": "antiferromagnetic"}, "notes_on_the_results": {"notes": ["By Löwdin's projections, Co's d orbitals hold 7.58 electrons, and dxy + dx²−y² − (dxz + dyz)/2 − dz² is +0.12, with z along the axis of Vzz. These counts move charge from anions to cations, so they compare only between sites with like neighbours, and to about 0.03 electron. A positive imbalance makes Vzz more positive, but uneven p orbitals, which aren't counted, often outweigh it.", "At Rb, Mn, Se1, Se2 and Se3, a coarser mesh of k-points may change the gradient by up to a quarter, or by 0.04 × 10²¹ V/m² where it is small.", "Where the asymmetry is near 1, Vzz's sign and axis say little.", "The remaining notes are on the crystal's structure and ground state.", "The crystal's relaxation moved far from the starting structure.", "The ground state's bands, in r²SCAN, touch or overlap only slightly, and that functional can close a real gap."]}, "run_times": {"this_property": ["r²SCAN single point with electric field gradients, 2 runs (12 atoms, spin-polarised): 2.7 min (280 k-points) and 6.7 min (588 k-points) on 16 vCPUs (Intel Xeon).", "r²SCAN single point (12 atoms, 280 k-points, spin-polarised): 10 min on 16 vCPUs (Intel Xeon).", "Together these used 5.2 vCPU-hours."]}}